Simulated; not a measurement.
{"material": "amorphous La₀.₉Hf₀.₁O₀.₉₄N₀.₄ on Ge", "family": "amorphous insulators on silicon, germanium and other cubic channels", "design": {"channel": "Ge", "host": "La", "guest": "Hf", "share": 0.1, "nitrogen": 0.3}, "what": "one periodic stack of amorphous La₀.₉Hf₀.₁O₀.₉₄N₀.₄ and Ge(001), with two interfaces", "formula": "Hf5La44Ge88N24O56", "method": "A stack is periodic, with two abrupt interfaces on Ge(001), and has no native oxide, interlayer, hydrogen or fixed charge. The insulator has just enough extra anions to take the electrons of the faces' cut bonds. The insulator was melted and quenched between the faces by the learned potential PET-MAD, with every mass set to 25 u, under restraints that keep the channel whole, its back bonds free of anions, the anions apart and the film unpolarised. Then r²SCAN relaxed it for up to about eight steps at one k-point, with the channel's inner planes held, and lined up the two sides by the potentials at their atoms. The insulator's edges are medians over 6 cells of the glass alone, which PET-MAD quenched and r²SCAN relaxed. They are from PBE0 with 1/ε∞ of exact exchange, in one snapshot of PET-MAD's zero-point and 300 K vibrations. The channel's edges are HSE06's at r²SCAN's lattice, with the valence edge raised as spin–orbit coupling raises r²SCAN's. The code is our DFT code, but for the channel's lattice and spin–orbit shift and the glass's ε∞, which are VASP's.", "check_against_measurements": {"summary": "This method failed its check, against internal photoemission from one group on 12 channels and photoemission from seven groups on silicon. Between channels, a change in the insulator's conduction edge over the channel's valence edge was 0.68 eV off (root mean square), where 0.5 was allowed and predicting no change gives 0.70. A change of insulator was 0.69 eV off for electrons, against 0.64, and 0.87 for holes, against 0.92. Without silica, both were about twice as far off as predicting no change. Against internal photoemission, the conduction edges of insulators other than silica lay 0.5 eV too low on silicon, on average, and 0.5 eV too high on germanium. Barriers for holes were 0.7 eV too high on average, and Al₂O₃'s and HfO₂'s on silicon 0.9 to 2.3 eV too high. Nine of the alloy channels weren't compared, SiGe among them. The channel's gap, which the barrier for electrons subtracts, is unchecked, as are the density, the permittivity and the bonds.", "properties": {}}, "caveats": ["The potential feels no long-range field, and it sets where the ions near the interface end up, and so the interface's dipole. Melting eight pairs again in r²SCAN moved their mean barriers by up to 0.7 eV, and the standard errors leave that out.", "A stack has a gap if r²SCAN gives it over 0.3 eV at its one k-point. The others are averaged in, and the mean is unsound if they are the majority.", "By our own rule, a cell is partly crystallised if its cations' strongest Bragg peak is over half a perfect crystal's. Glassy ones have 0.15 to 0.4 of it, and some lie between.", "The hybrid's gaps of these glasses can miss those of real films by about 2 eV either way. Silica's is 9.9 eV against a measured 8.9 (Afanas'ev and Stesmans, 2000)."], "against_photoemission": "This very pair wasn't compared. In the check's Hf₂La₂O₇ on Ge, the insulator's conduction edge over the channel's valence edge is 0.71 eV above one group's measured value, and the barrier for holes is 0.65 eV below what follows from that group's gap of the insulator. Nitrogen moves the valence edge, and this design may miss by another amount.", "this_stack": {"electron_barrier_ev": 0.661, "hole_barrier_ev": 1.803, "r2scan_gap_at_one_k_point_ev": 0.477}, "mean_of_all_stacks": {"electron_barrier_ev": null, "hole_barrier_ev": null, "percent_with_a_gap": 40.0}, "partly_crystallised": false, "strongest_bragg_peak_of_the_cations": 0.414, "mean_atom_of_the_channel_faces": {"bonds_to_insulator_anions": 1.688, "bonds_to_insulator_cations": 0.0, "bonds_along_the_face": 0.25, "share_with_under_four_bonds": 0.062}, "largest_force_left_ev_angstrom": 0.631, "quench_ps": 13.8, "structure_from_learned_potential": {"lattice_angstrom": [[11.361, 0.0, 0.0], [0.0, 11.361, 0.0], [0.0, 0.0, 34.244]], "sites_fractional": [["Ge", 0.9645, 0.9696, 0.4226], ["Ge", 0.2715, 0.2747, 0.4116], ["Ge", 0.9868, 0.4632, 0.4272], ["Ge", 0.2699, 0.7714, 0.4174], ["Ge", 0.504, 0.9936, 0.415], ["Ge", 0.7655, 0.2674, 0.4149], ["Ge", 0.5058, 0.4847, 0.4166], ["Ge", 0.7656, 0.7715, 0.4161], ["Ge", 0.118, 0.3795, 0.375], ["Ge", 0.3816, 0.1233, 0.3721], ["Ge", 0.1209, 0.8768, 0.3763], ["Ge", 0.3809, 0.6258, 0.377], ["Ge", 0.6332, 0.3757, 0.3714], ["Ge", 0.878, 0.1203, 0.3768], ["Ge", 0.6291, 0.8762, 0.3713], ["Ge", 0.8861, 0.62, 0.3815], ["Ge", 0.0004, 0.247, 0.3334], ["Ge", 0.2466, 0.0008, 0.3326], ["Ge", 0.0002, 0.746, 0.3347], ["Ge", 0.2496, 0.5024, 0.334], ["Ge", 0.5027, 0.2514, 0.3313], ["Ge", 0.753, 0.0039, 0.332], ["Ge", 0.5008, 0.7494, 0.3325], ["Ge", 0.7584, 0.5079, 0.3337], ["Ge", 0.125, 0.125, 0.2903], ["Ge", 0.375, 0.375, 0.2903], ["Ge", 0.125, 0.625, 0.2903], ["Ge", 0.375, 0.875, 0.2903], ["Ge", 0.625, 0.125, 0.2903], ["Ge", 0.875, 0.375, 0.2903], ["Ge", 0.625, 0.625, 0.2903], ["Ge", 0.875, 0.875, 0.2903], ["Ge", 0.0, 0.0, 0.2488], ["Ge", 0.25, 0.25, 0.2488], ["Ge", 0.0, 0.5, 0.2488], ["Ge", 0.25, 0.75, 0.2488], ["Ge", 0.5, 0.0, 0.2488], ["Ge", 0.75, 0.25, 0.2488], ["Ge", 0.5, 0.5, 0.2488], ["Ge", 0.75, 0.75, 0.2488], ["Ge", 0.125, 0.375, 0.2073], ["Ge", 0.375, 0.125, 0.2073], ["Ge", 0.125, 0.875, 0.2073], ["Ge", 0.375, 0.625, 0.2073], ["Ge", 0.625, 0.375, 0.2073], ["Ge", 0.875, 0.125, 0.2073], ["Ge", 0.625, 0.875, 0.2073], ["Ge", 0.875, 0.625, 0.2073], ["Ge", 0.0, 0.25, 0.1659], ["Ge", 0.25, 0.0, 0.1659], ["Ge", 0.0, 0.75, 0.1659], ["Ge", 0.25, 0.5, 0.1659], ["Ge", 0.5, 0.25, 0.1659], ["Ge", 0.75, 0.0, 0.1659], ["Ge", 0.5, 0.75, 0.1659], ["Ge", 0.75, 0.5, 0.1659], ["Ge", 0.125, 0.125, 0.1244], ["Ge", 0.375, 0.375, 0.1244], ["Ge", 0.125, 0.625, 0.1244], ["Ge", 0.375, 0.875, 0.1244], ["Ge", 0.625, 0.125, 0.1244], ["Ge", 0.875, 0.375, 0.1244], ["Ge", 0.625, 0.625, 0.1244], ["Ge", 0.875, 0.875, 0.1244], ["Ge", 0.0065, 0.9957, 0.0815], ["Ge", 0.2518, 0.2496, 0.0807], ["Ge", 0.0045, 0.492, 0.0819], ["Ge", 0.2548, 0.7445, 0.0824], ["Ge", 0.5059, 0.9989, 0.0863], ["Ge", 0.75, 0.2521, 0.0836], ["Ge", 0.5021, 0.4967, 0.0794], ["Ge", 0.7612, 0.7391, 0.0827], ["Ge", 0.123, 0.3687, 0.0361], ["Ge", 0.3908, 0.1229, 0.0431], ["Ge", 0.1299, 0.8603, 0.0383], ["Ge", 0.3748, 0.6235, 0.0363], ["Ge", 0.6324, 0.3711, 0.038], ["Ge", 0.8848, 0.1353, 0.0448], ["Ge", 0.6395, 0.8791, 0.0476], ["Ge", 0.8809, 0.6092, 0.0385], ["Ge", 0.9737, 0.256, 0.9924], ["Ge", 0.3067, 0.9584, 0.0063], ["Ge", 0.0412, 0.688, 0.9958], ["Ge", 0.2117, 0.5289, 0.9954], ["Ge", 0.5462, 0.2072, 0.9989], ["Ge", 0.7528, 0.0181, 0.0063], ["Ge", 0.4754, 0.8065, 0.0097], ["Ge", 0.7668, 0.4753, 0.9927], ["O", 0.9603, 0.9442, 0.7059], ["O", 0.7126, 0.2786, 0.8933], ["N", 0.0837, 0.4763, 0.4706], ["O", 0.2304, 0.0056, 0.6963], ["La", 0.0634, 0.951, 0.9503], ["O", 0.5561, 0.4741, 0.4667], ["O", 0.7628, 0.2142, 0.6081], ["N", 0.1063, 0.1509, 0.6113], ["N", 0.1378, 0.6195, 0.723], ["O", 0.4614, 0.2372, 0.9555], ["O", 0.2647, 0.4638, 0.9502], ["La", 0.4561, 0.4088, 0.7708], ["La", 0.6371, 0.628, 0.5086], ["O", 0.4612, 0.8346, 0.8836], ["La", 0.9266, 0.1281, 0.5731], ["N", 0.2118, 0.7695, 0.4669], ["Hf", 0.1279, 0.3196, 0.4953], ["La", 0.4055, 0.4453, 0.5772], ["O", 0.8381, 0.6616, 0.7314], ["La", 0.4194, 0.6779, 0.9265], ["O", 0.9966, 0.5047, 0.7848], ["La", 0.4099, 0.928, 0.6661], ["N", 0.3565, 0.5935, 0.7737], ["O", 0.5705, 0.3194, 0.5407], ["La", 0.158, 0.3253, 0.6422], ["O", 0.7041, 0.9395, 0.9054], ["O", 0.8681, 0.134, 0.8455], ["O", 0.3918, 0.8809, 0.4302], ["O", 0.8036, 0.4973, 0.5472], ["N", 0.2913, 0.9084, 0.6043], ["N", 0.3113, 0.2713, 0.8879], ["O", 0.8242, 0.4191, 0.8364], ["O", 0.5309, 0.5721, 0.6993], ["O", 0.0153, 0.924, 0.8853], ["O", 0.498, 0.1254, 0.6763], ["O", 0.0705, 0.2609, 0.6992], ["N", 0.2324, 0.3941, 0.5351], ["La", 0.7889, 0.8631, 0.7296], ["La", 0.5161, 0.7134, 0.7503], ["La", 0.7634, 0.7656, 0.9451], ["N", 0.5879, 0.3138, 0.7173], ["La", 0.4127, 0.8532, 0.5375], ["O", 0.6142, 0.8321, 0.527], ["O", 0.7531, 0.1119, 0.5317], ["Hf", 0.4722, 0.3063, 0.6626], ["N", 0.7075, 0.5524, 0.95], ["O", 0.561, 0.4326, 0.6298], ["O", 0.4415, 0.629, 0.5322], ["La", 0.6002, 0.6675, 0.6473], ["La", 0.2477, 0.2382, 0.9499], ["O", 0.4939, 0.0772, 0.5179], ["O", 0.2369, 0.5251, 0.6167], ["O", 0.9927, 0.9382, 0.5751], ["O", 0.1744, 0.8877, 0.8002], ["La", 0.0549, 0.5061, 0.5623], ["La", 0.8307, 0.6084, 0.8005], ["La", 0.2424, 0.0137, 0.4562], ["La", 0.2697, 0.5867, 0.4905], ["La", 0.2367, 0.4686, 0.8762], ["Hf", 0.5627, 0.1464, 0.7302], ["La", 0.7123, 0.2569, 0.8226], ["N", 0.8502, 0.8798, 0.4456], ["O", 0.8275, 0.8468, 0.7992], ["O", 0.9842, 0.2837, 0.5295], ["Hf", 0.1766, 0.5431, 0.776], ["N", 0.0317, 0.1633, 0.9528], ["N", 0.1626, 0.6806, 0.5501], ["O", 0.8515, 0.9535, 0.9705], ["La", 0.9852, 0.6121, 0.6759], ["O", 0.6092, 0.8234, 0.6906], ["N", 0.8701, 0.3626, 0.9719], ["O", 0.4333, 0.5323, 0.8837], ["N", 0.6471, 0.0997, 0.9756], ["La", 0.6384, 0.8944, 0.8415], ["La", 0.585, 0.1429, 0.5759], ["La", 0.987, 0.9777, 0.8205], ["O", 0.2122, 0.3667, 0.7873], ["O", 0.5149, 0.3201, 0.8322], ["La", 0.2727, 0.1162, 0.5729], ["O", 0.4054, 0.6946, 0.6297], ["La", 0.3218, 0.7673, 0.8313], ["O", 0.6777, 0.2116, 0.4565], ["O", 0.0405, 0.0153, 0.4662], ["N", 0.8675, 0.3625, 0.4428], ["O", 0.1662, 0.6272, 0.8273], ["La", 0.3132, 0.5866, 0.6867], ["O", 0.3308, 0.3586, 0.6934], ["N", 0.719, 0.6933, 0.8683], ["O", 0.9846, 0.4522, 0.624], ["O", 0.5459, 0.8134, 0.9616], ["O", 0.4921, 0.8447, 0.8], ["N", 0.4118, 0.9623, 0.596], ["La", 0.5219, 0.3603, 0.9017], ["La", 0.9099, 0.1585, 0.7222], ["La", 0.998, 0.3229, 0.8083], ["N", 0.9858, 0.739, 0.9495], ["La", 0.2282, 0.1876, 0.7356], ["O", 0.5432, 0.0768, 0.8612], ["La", 0.0455, 0.7028, 0.8838], ["O", 0.7174, 0.0635, 0.7439], ["N", 0.4227, 0.1732, 0.766], ["La", 0.0875, 0.9575, 0.6408], ["La", 0.4821, 0.2583, 0.4812], ["O", 0.284, 0.0099, 0.9555], ["N", 0.1188, 0.7473, 0.6471], ["La", 0.3841, 0.157, 0.8338], ["O", 0.7752, 0.5588, 0.6581], ["Hf", 0.237, 0.7135, 0.6053], ["La", 0.7257, 0.4652, 0.7197], ["La", 0.7886, 0.3243, 0.5061], ["La", 0.8178, 0.113, 0.9152], ["N", 0.8219, 0.6789, 0.8763], ["La", 0.7709, 0.4158, 0.6091], ["O", 0.0391, 0.491, 0.8876], ["O", 0.6417, 0.5369, 0.7751], ["La", 0.0693, 0.849, 0.5194], ["O", 0.2434, 0.7028, 0.8976], ["N", 0.2454, 0.222, 0.4618], ["O", 0.6719, 0.7159, 0.4531], ["O", 0.0454, 0.1368, 0.7739], ["N", 0.3797, 0.264, 0.6125], ["O", 0.8416, 0.3034, 0.7622], ["La", 0.1646, 0.8366, 0.7328], ["O", 0.3859, 0.38, 0.4285], ["La", 0.6847, 0.9781, 0.4868], ["La", 0.8462, 0.4462, 0.906], ["La", 0.5071, 0.0001, 0.926], ["O", 0.2377, 0.9745, 0.521], ["O", 0.3511, 0.7821, 0.7116]]}, "structure_after_r2scan": {"lattice_angstrom": [[11.361, 0.0, 0.0], [0.0, 11.361, 0.0], [0.0, 0.0, 34.244]], "sites_fractional": [["Ge", 0.9617, 0.9725, 0.4202], ["Ge", 0.2628, 0.2765, 0.4097], ["Ge", 0.9776, 0.4647, 0.4239], ["Ge", 0.2642, 0.7759, 0.4155], ["Ge", 0.4984, 0.997, 0.4135], ["Ge", 0.7603, 0.2676, 0.412], ["Ge", 0.4989, 0.482, 0.4136], ["Ge", 0.7597, 0.7762, 0.4153], ["Ge", 0.1122, 0.3811, 0.373], ["Ge", 0.3765, 0.1266, 0.3711], ["Ge", 0.1171, 0.8778, 0.3743], ["Ge", 0.3776, 0.6285, 0.3767], ["Ge", 0.6298, 0.377, 0.3695], ["Ge", 0.8736, 0.121, 0.3755], ["Ge", 0.6253, 0.8784, 0.3703], ["Ge", 0.8778, 0.6227, 0.381], ["Ge", 0.9984, 0.2457, 0.3321], ["Ge", 0.2458, 0.0009, 0.3317], ["Ge", 0.9974, 0.7444, 0.3337], ["Ge", 0.2491, 0.502, 0.3333], ["Ge", 0.5009, 0.2508, 0.3303], ["Ge", 0.7514, 0.0025, 0.3309], ["Ge", 0.5002, 0.7498, 0.3318], ["Ge", 0.7568, 0.5081, 0.3324], ["Ge", 0.125, 0.125, 0.2903], ["Ge", 0.375, 0.375, 0.2903], ["Ge", 0.125, 0.625, 0.2903], ["Ge", 0.375, 0.875, 0.2903], ["Ge", 0.625, 0.125, 0.2903], ["Ge", 0.875, 0.375, 0.2903], ["Ge", 0.625, 0.625, 0.2903], ["Ge", 0.875, 0.875, 0.2903], ["Ge", 0.0, 0.0, 0.2488], ["Ge", 0.25, 0.25, 0.2488], ["Ge", 0.0, 0.5, 0.2488], ["Ge", 0.25, 0.75, 0.2488], ["Ge", 0.5, 0.0, 0.2488], ["Ge", 0.75, 0.25, 0.2488], ["Ge", 0.5, 0.5, 0.2488], ["Ge", 0.75, 0.75, 0.2488], ["Ge", 0.125, 0.375, 0.2073], ["Ge", 0.375, 0.125, 0.2073], ["Ge", 0.125, 0.875, 0.2073], ["Ge", 0.375, 0.625, 0.2073], ["Ge", 0.625, 0.375, 0.2073], ["Ge", 0.875, 0.125, 0.2073], ["Ge", 0.625, 0.875, 0.2073], ["Ge", 0.875, 0.625, 0.2073], ["Ge", 0.0, 0.25, 0.1659], ["Ge", 0.25, 0.0, 0.1659], ["Ge", 0.0, 0.75, 0.1659], ["Ge", 0.25, 0.5, 0.1659], ["Ge", 0.5, 0.25, 0.1659], ["Ge", 0.75, 0.0, 0.1659], ["Ge", 0.5, 0.75, 0.1659], ["Ge", 0.75, 0.5, 0.1659], ["Ge", 0.125, 0.125, 0.1244], ["Ge", 0.375, 0.375, 0.1244], ["Ge", 0.125, 0.625, 0.1244], ["Ge", 0.375, 0.875, 0.1244], ["Ge", 0.625, 0.125, 0.1244], ["Ge", 0.875, 0.375, 0.1244], ["Ge", 0.625, 0.625, 0.1244], ["Ge", 0.875, 0.875, 0.1244], ["Ge", 0.0043, 0.9965, 0.0817], ["Ge", 0.2501, 0.2505, 0.0811], ["Ge", 0.0021, 0.4929, 0.0821], ["Ge", 0.2527, 0.7451, 0.0827], ["Ge", 0.505, 0.9984, 0.0863], ["Ge", 0.7484, 0.2529, 0.0836], ["Ge", 0.5011, 0.4965, 0.0799], ["Ge", 0.7592, 0.74, 0.0828], ["Ge", 0.1175, 0.3657, 0.0365], ["Ge", 0.3844, 0.1197, 0.0437], ["Ge", 0.1248, 0.8594, 0.039], ["Ge", 0.3711, 0.6214, 0.0371], ["Ge", 0.6277, 0.3699, 0.0375], ["Ge", 0.8792, 0.1319, 0.0444], ["Ge", 0.6339, 0.8748, 0.0467], ["Ge", 0.8759, 0.6085, 0.0386], ["Ge", 0.9662, 0.2534, 0.9918], ["Ge", 0.2983, 0.9566, 0.0071], ["Ge", 0.0367, 0.6906, 0.997], ["Ge", 0.2075, 0.5284, 0.997], ["Ge", 0.5365, 0.2031, 1.0], ["Ge", 0.7445, 0.015, 0.0061], ["Ge", 0.4676, 0.8029, 0.0099], ["Ge", 0.7627, 0.4732, 0.9923], ["O", 0.9365, 0.949, 0.7044], ["O", 0.707, 0.281, 0.894], ["N", 0.0742, 0.4812, 0.4671], ["O", 0.2097, 0.0025, 0.6945], ["La", 0.0536, 0.95, 0.9487], ["O", 0.5516, 0.4772, 0.4629], ["O", 0.7384, 0.2141, 0.6047], ["N", 0.0817, 0.1548, 0.611], ["N", 0.1202, 0.6197, 0.7205], ["O", 0.4484, 0.2299, 0.9568], ["O", 0.2574, 0.4693, 0.9509], ["La", 0.4333, 0.4077, 0.7701], ["La", 0.6201, 0.6291, 0.5077], ["O", 0.4401, 0.8403, 0.8836], ["La", 0.9063, 0.1304, 0.5709], ["N", 0.2054, 0.7752, 0.4648], ["Hf", 0.1099, 0.3233, 0.4918], ["La", 0.3869, 0.4425, 0.5753], ["O", 0.8138, 0.6682, 0.7305], ["La", 0.4078, 0.6683, 0.9248], ["O", 0.977, 0.5082, 0.7821], ["La", 0.3923, 0.9254, 0.6637], ["N", 0.3369, 0.5986, 0.7735], ["O", 0.5362, 0.3123, 0.5381], ["La", 0.1363, 0.3246, 0.6441], ["O", 0.6895, 0.9388, 0.9064], ["O", 0.8427, 0.1164, 0.847], ["O", 0.3839, 0.8844, 0.427], ["O", 0.7606, 0.4964, 0.5447], ["N", 0.2776, 0.9086, 0.6011], ["N", 0.2988, 0.2652, 0.8872], ["O", 0.8056, 0.422, 0.8367], ["O", 0.5112, 0.5727, 0.6982], ["O", 0.0232, 0.9085, 0.8825], ["O", 0.4763, 0.1238, 0.6751], ["O", 0.0559, 0.2525, 0.7007], ["N", 0.2118, 0.3948, 0.533], ["La", 0.7672, 0.8678, 0.7295], ["La", 0.4986, 0.7125, 0.7501], ["La", 0.7554, 0.761, 0.9426], ["N", 0.5675, 0.3129, 0.7165], ["La", 0.396, 0.8557, 0.5366], ["O", 0.5994, 0.8328, 0.5277], ["O", 0.7345, 0.1154, 0.5283], ["Hf", 0.4504, 0.3057, 0.6618], ["N", 0.7064, 0.5516, 0.9495], ["O", 0.5399, 0.4293, 0.6284], ["O", 0.4265, 0.6279, 0.5313], ["La", 0.5826, 0.6667, 0.6466], ["La", 0.234, 0.2423, 0.9493], ["O", 0.477, 0.0703, 0.5137], ["O", 0.215, 0.5308, 0.6144], ["O", 0.9725, 0.9426, 0.5715], ["O", 0.1804, 0.9248, 0.7952], ["La", 0.0504, 0.506, 0.5637], ["La", 0.8101, 0.6129, 0.8009], ["La", 0.2367, 0.0171, 0.4555], ["La", 0.2534, 0.5907, 0.4891], ["La", 0.24, 0.4584, 0.868], ["Hf", 0.5417, 0.1459, 0.729], ["La", 0.6979, 0.2532, 0.8219], ["N", 0.8482, 0.8835, 0.4433], ["O", 0.8156, 0.8496, 0.7986], ["O", 0.9657, 0.2875, 0.5267], ["Hf", 0.1556, 0.5556, 0.7756], ["N", 0.0241, 0.1612, 0.9519], ["N", 0.1475, 0.6851, 0.5482], ["O", 0.8421, 0.9508, 0.9699], ["La", 0.9642, 0.6171, 0.675], ["O", 0.5895, 0.8261, 0.6891], ["N", 0.8634, 0.359, 0.9709], ["O", 0.4356, 0.5185, 0.8854], ["N", 0.6383, 0.0986, 0.9759], ["La", 0.63, 0.8998, 0.8422], ["La", 0.5619, 0.1381, 0.5731], ["La", 0.9758, 0.9773, 0.8208], ["O", 0.1965, 0.3858, 0.7961], ["O", 0.4996, 0.3155, 0.8302], ["La", 0.2473, 0.12, 0.5721], ["O", 0.3862, 0.7, 0.6295], ["La", 0.3052, 0.7867, 0.8298], ["O", 0.667, 0.2142, 0.4523], ["O", 0.035, 0.0218, 0.4635], ["N", 0.8637, 0.3593, 0.4406], ["O", 0.1342, 0.6669, 0.8188], ["La", 0.296, 0.5873, 0.685], ["O", 0.3127, 0.3638, 0.6925], ["N", 0.7149, 0.7016, 0.8676], ["O", 0.9647, 0.4501, 0.6241], ["O", 0.5314, 0.8048, 0.9609], ["O", 0.4846, 0.8477, 0.8001], ["N", 0.3908, 0.9717, 0.5936], ["La", 0.5127, 0.344, 0.9021], ["La", 0.8896, 0.1634, 0.7253], ["La", 0.9842, 0.3372, 0.8114], ["N", 0.9859, 0.7378, 0.9496], ["La", 0.2055, 0.1666, 0.7375], ["O", 0.5369, 0.0828, 0.8628], ["La", 0.0396, 0.6903, 0.8841], ["O", 0.6944, 0.0679, 0.7465], ["N", 0.4022, 0.1732, 0.7645], ["La", 0.0621, 0.9628, 0.6413], ["La", 0.4686, 0.2524, 0.4779], ["O", 0.2715, 0.0041, 0.9564], ["N", 0.0936, 0.7534, 0.6438], ["La", 0.372, 0.1484, 0.8332], ["O", 0.7559, 0.5564, 0.6572], ["Hf", 0.2179, 0.7217, 0.6039], ["La", 0.7067, 0.4653, 0.7203], ["La", 0.7713, 0.3252, 0.5028], ["La", 0.8008, 0.1131, 0.9167], ["N", 0.8156, 0.6717, 0.8754], ["La", 0.7508, 0.4149, 0.6078], ["O", 0.0355, 0.47, 0.8772], ["O", 0.6188, 0.5384, 0.7741], ["La", 0.0539, 0.8524, 0.5164], ["O", 0.2402, 0.6775, 0.8899], ["N", 0.2355, 0.227, 0.4602], ["O", 0.6656, 0.7332, 0.4542], ["O", 0.0247, 0.1434, 0.7767], ["N", 0.3529, 0.2671, 0.6126], ["O", 0.8177, 0.3083, 0.7631], ["La", 0.1503, 0.8362, 0.7327], ["O", 0.3764, 0.3831, 0.4257], ["La", 0.6719, 0.9713, 0.4854], ["La", 0.8405, 0.444, 0.9056], ["La", 0.4918, 0.995, 0.9275], ["O", 0.22, 0.978, 0.5196], ["O", 0.3323, 0.7842, 0.7111]]}, "definitions": "The barrier for holes is the channel's valence edge less the insulator's, and that for electrons is the insulator's conduction edge less the channel's. By our own rule, the glass's valence edge passes over one filled level for every 20 anions, which in oxides usually puts it 0.2 to 0.7 eV under the highest, and with nitrogen can put it further. Its conduction edge passes over up to as many empty levels that are spread over fewer than ten atoms.", "notes_on_the_results": {"why_null": "Most of this design's stacks have no gap, so charge can cross their interfaces and pin the line-up. The mean barriers are left null, as are those of each stack with no gap."}, "run_times": ["r²SCAN and HSE06 on the channel's crystal in our DFT code (8 atoms): 44 s on 16 vCPUs (Intel Xeon).", "melt, quench and vibrations of the glass with PET-MAD, 6 runs (94 atoms): 1,644 to 1,760 s each on 4 vCPUs (AMD EPYC).", "r²SCAN relaxation of the glass in our DFT code, 6 runs (94 atoms): 402 to 1,306 s each on 16 vCPUs (AMD EPYC, Intel Xeon).", "levels of the glass in our DFT code, once with HSE06 and twice with dielectric-dependent PBE0, 6 runs (94 atoms): 404 to 981 s each on 16 vCPUs (AMD EPYC, Intel Xeon).", "melt and quench of the insulator on the channel with PET-MAD, 10 runs (217 atoms): 721 to 1,176 s each on 16 vCPUs (AMD EPYC, Intel Xeon).", "r²SCAN relaxation of the stack in our DFT code, 10 runs (217 atoms): 550 to 1,629 s each on 16 vCPUs (AMD EPYC, Intel Xeon)."]}